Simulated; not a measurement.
{"material": "amorphous Ir₃₉Ti₃₃Zr₂₈", "family": "amorphous metals", "design": {"base": "Zr", "second": "Ti", "second_percent": 33, "third": "Ir", "third_percent": 39, "fourth": null, "fourth_percent": 0}, "nominal_atomic_percent": {"Ir": 39.0, "Ti": 33.0, "Zr": 28.0}, "method": "One cell of this glass, which learned potentials quenched from the melt and DFT then relaxed. One cell's values scatter about the glass's. So fast a quench leaves more disorder than a real glass has, and the composition may really crystallise or unmix. VASP then calculated the cells in r²SCAN at one k-point, without spin. A cell counts as relaxed if no force is over 0.15 eV/Å. For the moduli, our DFT code relaxed the atoms of this cell further, to a tolerance of 0.01 eV/Å, in r²SCAN at one k-point, at VASP's volume and with spin treated as in VASP. No atom moved by more than 0.02 Å. Our DFT code then relaxed the atoms again under each of six strains, at ±1%. A cell gives no moduli if an atom then moves by over 0.15 Å. One k-point is coarse for a metal, so a finer mesh could move the moduli either way. The moduli are Voigt's averages, an upper bound. Neighbours are counted within the mean of their solid-angle shells, and their means are over the atoms. The mean bond length averages each kind of bond's median. The formation energy is from the elements' crystals and molecules, whose runs had their own cutoff and k-meshes, with no correction.", "check_against_measurements": {"summary": "Against measurements on amorphous metals, this method's mean error, and its root-mean-square error in a change, were: density 3% high and 9% (31 cases); Young's modulus 9% low and 17% (58 cases, and 2 with no value). Over amorphous materials of all sorts, they were 1% high and 2% for 50 bond lengths, and 1% high and 13% for 53 coordination numbers. No formation energy or thermal conductivity was compared. Magnetisations were compared almost only for alloys rich in Fe, Co and Ni. The spins start parallel, so a dilute alloy can keep a moment here and really be no ferromagnet, as Co₄₅Y₅₅ did, with 0.12 T. Moduli for which DFT relaxed the atoms under strain, as here, weren't compared with measurements. In those that were, a learned potential proposed how the atoms shift, which relaxes them less fully, and so gives stiffer values. So this record's method is probably further below measured moduli, on average, than that comparison shows.", "properties": {"density": {"bar": "missed, with an error in a change of 9%, against a bar of 5.5% and 80% for predicting no change", "least_change_taken_as_resolved": "10%"}, "Young's modulus": {"bar": "unchecked", "least_change_taken_as_resolved": "22%"}}}, "atoms_in_the_cell": {"Ir": 38, "Ti": 32, "Zr": 27}, "density_g_per_cm3": 11.009, "youngs_modulus_gpa": 110.822, "mean_coordination": 12.454, "mean_bond_length_angstrom": 2.935, "formation_energy_ev_per_atom": -0.705, "bulk_modulus_gpa": 163.546, "shear_modulus_gpa": 39.948, "failures": [], "structure_from_the_learned_potential": {"cubic_cell_side_angstrom": 11.983, "positions_angstrom": {"Ir": [[11.282, 3.552, 7.619], [11.376, 7.337, 9.645], [10.458, 9.203, 1.252], [11.119, 5.575, 0.086], [5.594, 7.596, 3.031], [5.452, 5.352, 5.42], [3.126, 10.409, 5.069], [3.427, 1.373, 8.34], [1.656, 6.226, 5.141], [8.484, 9.16, 6.133], [0.596, 5.794, 2.681], [1.715, 8.523, 6.516], [6.639, 3.072, 9.337], [1.693, 2.832, 3.032], [3.855, 11.591, 0.926], [11.161, 2.928, 11.749], [6.951, 8.387, 11.033], [4.057, 10.587, 9.289], [7.281, 11.841, 6.853], [5.238, 2.566, 4.65], [7.44, 5.508, 10.429], [11.52, 11.422, 8.277], [5.962, 7.634, 6.969], [6.224, 9.88, 1.507], [4.342, 4.309, 0.624], [7.367, 0.801, 10.971], [10.705, 9.261, 4.403], [9.357, 9.462, 9.45], [11.956, 1.063, 4.07], [3.174, 6.521, 11.055], [7.823, 2.908, 2.472], [2.085, 2.518, 10.496], [5.068, 11.842, 3.528], [9.339, 0.66, 3.104], [1.456, 10.121, 1.041], [9.746, 2.486, 5.137], [9.402, 5.091, 6.508], [9.26, 5.148, 3.631]], "Ti": [[1.915, 3.384, 7.58], [3.181, 4.289, 4.662], [6.735, 0.452, 1.55], [7.676, 7.623, 1.583], [8.73, 4.96, 0.748], [3.872, 9.512, 2.722], [2.218, 11.777, 3.091], [8.444, 10.228, 11.801], [6.658, 3.246, 0.257], [5.749, 10.868, 11.174], [0.623, 10.918, 5.318], [10.386, 6.897, 2.289], [5.288, 7.329, 9.377], [11.413, 11.108, 2.599], [11.943, 1.379, 6.61], [4.02, 9.215, 7.235], [9.504, 7.503, 11.402], [4.807, 3.146, 7.043], [2.306, 11.588, 10.693], [5.753, 6.309, 0.108], [3.919, 7.553, 4.923], [10.742, 6.878, 5.187], [0.117, 6.147, 7.424], [5.866, 0.73, 8.773], [7.197, 0.958, 4.479], [6.718, 5.156, 7.761], [4.76, 0.21, 6.156], [8.894, 2.745, 10.589], [7.543, 3.867, 5.094], [2.489, 1.548, 5.365], [2.05, 11.366, 7.615], [9.084, 11.886, 9.199]], "Zr": [[8.419, 2.358, 7.465], [9.75, 0.706, 0.483], [4.138, 2.17, 2.286], [1.112, 8.53, 3.446], [9.726, 11.624, 5.799], [0.808, 7.557, 0.294], [9.91, 4.952, 9.501], [11.468, 10.285, 10.914], [3.376, 6.039, 7.466], [1.049, 1.142, 0.793], [8.699, 7.204, 8.006], [6.07, 9.806, 5.012], [1.865, 8.449, 9.268], [4.344, 4.312, 9.832], [6.111, 4.928, 2.742], [8.501, 10.106, 3.016], [3.783, 8.911, 11.804], [11.784, 1.685, 9.583], [1.135, 5.11, 9.9], [0.057, 4.063, 5.043], [1.632, 4.213, 0.729], [7.705, 6.983, 4.794], [10.705, 3.193, 2.358], [6.847, 9.815, 8.49], [11.229, 9.022, 7.329], [3.219, 6.426, 2.208], [4.45, 1.563, 11.22]]}}, "structure_relaxed_by_dft": {"cubic_cell_side_angstrom": 11.945, "positions_angstrom": {"Ir": [[11.321, 3.502, 7.525], [11.217, 7.183, 9.585], [10.438, 9.32, 1.163], [10.821, 5.449, 11.928], [5.68, 7.582, 3.097], [5.536, 5.383, 5.449], [3.211, 10.352, 5.085], [3.486, 1.406, 8.308], [1.658, 6.174, 4.98], [8.454, 9.162, 6.25], [0.253, 5.77, 2.641], [1.663, 8.408, 6.388], [7.001, 3.094, 9.531], [1.894, 3.043, 2.944], [3.84, 11.53, 0.994], [11.274, 2.783, 11.581], [6.885, 8.418, 10.912], [4.037, 10.638, 9.211], [7.276, 11.849, 6.831], [5.335, 2.587, 4.661], [7.36, 5.604, 10.73], [11.508, 11.328, 8.193], [5.975, 7.595, 6.983], [6.139, 9.896, 1.415], [4.112, 4.229, 0.739], [7.534, 0.71, 10.903], [10.445, 9.074, 4.301], [9.257, 9.393, 9.283], [0.095, 1.209, 4.011], [3.048, 6.521, 11.029], [7.798, 3.003, 2.368], [2.176, 2.579, 10.504], [5.193, 11.711, 3.483], [9.31, 0.653, 2.832], [1.226, 10.38, 0.922], [9.604, 2.425, 4.898], [9.473, 5.077, 6.507], [9.414, 5.033, 3.645]], "Ti": [[2.001, 3.339, 7.522], [3.275, 4.307, 4.843], [6.909, 0.556, 1.422], [7.538, 7.765, 1.424], [8.565, 5.229, 1.107], [3.917, 9.388, 2.685], [2.212, 11.623, 3.121], [8.427, 10.221, 11.692], [6.352, 3.444, 0.174], [5.732, 10.822, 11.078], [0.732, 10.764, 5.363], [10.117, 7.165, 2.34], [5.172, 7.361, 9.378], [11.435, 11.011, 2.843], [11.87, 1.304, 6.537], [3.976, 9.117, 7.237], [9.421, 7.488, 11.309], [4.845, 3.131, 7.039], [2.226, 11.604, 10.543], [5.375, 6.383, 0.182], [3.899, 7.556, 4.917], [10.845, 6.781, 5.091], [0.135, 6.067, 7.351], [5.982, 0.865, 8.776], [7.291, 1.016, 4.431], [6.663, 5.083, 7.905], [4.775, 0.224, 6.161], [8.742, 2.843, 11.713], [7.587, 3.955, 5.128], [2.493, 1.534, 5.236], [2.057, 11.358, 7.593], [9.096, 11.806, 9.096]], "Zr": [[8.505, 2.329, 7.381], [10.217, 0.394, 0.339], [4.322, 2.042, 2.335], [1.1, 8.565, 3.444], [9.727, 11.533, 5.659], [0.611, 7.492, 0.335], [9.702, 4.602, 9.488], [11.46, 9.982, 10.649], [3.327, 6.013, 7.49], [1.387, 1.282, 0.892], [8.614, 7.075, 8.081], [6.043, 9.731, 5.078], [1.864, 8.333, 9.16], [4.388, 4.252, 9.826], [5.931, 4.903, 2.814], [8.352, 10.12, 3.009], [3.508, 8.993, 11.78], [11.878, 1.686, 9.413], [1.069, 5.052, 9.78], [0.073, 3.973, 4.93], [1.381, 4.364, 0.642], [7.832, 7.048, 4.717], [10.738, 3.103, 2.233], [6.756, 9.833, 8.475], [11.136, 8.904, 7.269], [3.004, 6.309, 2.337], [4.47, 1.467, 11.183]]}}, "run_times": ["tight r²SCAN relaxation in our DFT code, 6 runs (97 to 103 atoms): 45 to 165 s each on 16 vCPUs (AMD EPYC, Intel Xeon).", "r²SCAN relaxations in our DFT code at a strain of each sign, 24 runs (97 to 103 atoms): 103 to 570 s each on 16 vCPUs (AMD EPYC, Intel Xeon)."]}